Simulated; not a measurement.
{"formula": "FeAu", "space_group": "P4/mmm", "property": "magnetic moments under pressure", "method": {"name": "r²SCAN, from cells of slightly less and more volume with the shape and atoms relaxed, at 0 K", "program": "dft", "known_error": "In our tests of r²SCAN on three strongly magnetic metals, the net moment's fall with pressure was within 12% of the measured one in two of them, but three times too small in YFe₂, and in 29 crystals whose d ln m/d ln V was 1 or more, another meta-GGA found no magnetic order in half, and typically differed by a factor of two in the rest."}, "notes": ["The values leave out spin–orbit coupling.", "The remaining notes are on the crystal's structure and ground state.", "r²SCAN puts the magnetic metals Cr, Fe and Co too low in energy beside many of their compounds, so one that has been made can seem unstable, most of all where that element is among its competing phases.", "r²SCAN can give a metal moments that are too large, or that the real one lacks, and can choose the wrong order."], "values": {"log_moment_slope_with_log_volume": 0.38, "hydrostatic_bulk_modulus_GPa": 157}, "structure": {"cell": {"a": 2.78, "c": 3.899}, "sites": [["Fe", "1a", 0, 0, 0], ["Au", "1d", 0.5, 0.5, 0.5]], "relaxed_in": "r²SCAN", "starting_structure": "a calculated one from the Materials Cloud three-dimensional crystals database, as copied in the data set Massive Atomic Diversity"}, "ground_state": {"method": "r²SCAN", "program": "dft", "energy_above_hull_meV_per_atom": 111, "magnetic_order": "ferromagnetic"}, "notes_on_the_results": {"notes": ["With 2% less and more volume (steps of 0.02 in ln V), and the shape and atoms relaxed, in the same magnetic order, the pressure changes by +3.30 and −2.99 GPa, which is a bulk modulus of 157 GPa. Each 1% of volume changes a by 0.32% and c by 0.37%.", "The integral of the spin density's size, which is 1.76 μB per atom, changes by −0.78% when squeezed and by +0.73% when stretched, so d ln m/d ln V is 0.38. The net moment changes by −0.022 and +0.021 μB per formula unit."]}, "run_times": {"this_property": ["r²SCAN relaxation in a fixed cell, 7 runs (2 atoms, 6,936 k-points, spin-polarised, 1 step): 9 to 11 s each on 16 vCPUs (AMD EPYC), summing to 71 s."]}}